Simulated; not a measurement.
{"formula": "Rh2NbGe", "space_group": "I4/mmm", "property": "relaxed structure and formation energy", "method": {"name": "r²SCAN", "program": "dft", "known_error": "On alloys and other crystals with few anions or none in our tests, it missed measured formation enthalpies by 0.05 eV per atom and volumes by 1.5% on average. Its competing phases and elements may have used any of our builds. Put on one zero, their energies agreed within 0.13 meV per atom in nine of ten, but about one magnetic run in fifty ended in another state."}, "notes": ["A learned potential took the relaxation's first steps, and DFT finished it. No distortion of lower symmetry was looked for, except any that an order of spins or orbitals brings, so the crystal may be unstable against one.", "The hull is built from a list of measured and predicted phases of these elements, in the same method. Most of those were relaxed by a learned potential and then loosely by DFT, which in a few left the potential's cell as it was.", "In our tests the cohesive energies of 22 transition metals missed by 0.4 eV per atom on average, and a compound carries its elements' errors in proportion.", "The states at the Fermi level are averaged over about 0.1 eV.", "The formation energy is relative to fcc Rh, bcc Nb and diamond Ge.", "Our list of phases has no other structure of this formula, so none was compared."], "values": {"formation_energy_eV_per_atom": -0.555, "energy_above_hull_meV_per_atom": 67, "cohesive_energy_eV_per_atom": 5.85, "band_gap_eV": 0.0, "states_at_fermi_level_per_eV_per_atom": 0.51, "unenhanced_sommerfeld_coefficient_mJ_per_K2_per_mol_of_atoms": 1.21, "density_g_per_cm3": 10.46, "volume_Å3_per_atom": 14.74, "magnetic_order": "none", "dimensions_of_bonding": 3, "is_polar": false, "nearest_neighbours_Å": {"Rh–Ge": 2.75, "Rh–Nb": 2.75}, "neighbours": {"Rh": "4 Nb at 2.75 Å, 4 Ge at 2.75 Å and 4 Rh at 2.76 Å [cuboctahedron]", "Nb": "8 Rh at 2.75 Å and 4 Ge at 2.76 Å [cuboctahedron]", "Ge": "8 Rh at 2.75 Å and 4 Nb at 2.76 Å [cuboctahedron]"}, "shortest_distances_of_other_pairs_Å": {"Nb–Nb": 3.91, "Ge–Ge": 3.91}, "lowest_mixture_of_other_formulas": [{"formula": "NbRhGe", "space_group": "Pnma", "share_of_atoms": 0.5, "formation_energy_eV_per_atom": -0.671, "structure_is_from": "the Materials Project"}, {"formula": "NbRh3", "space_group": "P6_3/mmc", "share_of_atoms": 0.333, "formation_energy_eV_per_atom": -0.582, "structure_is_from": "the Materials Project"}, {"formula": "RhGe", "space_group": "Pnma", "share_of_atoms": 0.167, "formation_energy_eV_per_atom": -0.558, "structure_is_from": "the Materials Project"}], "energy_above_that_mixture_meV_per_atom": 67}, "structure": {"cell": {"a": 3.909, "c": 7.715}, "sites": [["Rh", "4d", 0, 0.5, 0.25], ["Nb", "2a", 0, 0, 0], ["Ge", "2b", 0, 0, 0.5]], "relaxed_in": "r²SCAN", "before_relaxation": {"source": "a calculated one from the Alexandria database", "space_group": "I4/mmm", "cell": {"a": 3.944, "c": 7.785}, "sites": [["Rh", "4d", 0, 0.5, 0.25], ["Nb", "2a", 0, 0, 0], ["Ge", "2b", 0, 0, 0.5]]}}, "notes_on_the_results": {"notes": ["No lower state came from starting with parallel or opposed spins. The first, coarse run had moments, which died in the relaxation."]}, "run_times": {"relaxation_and_ground_state": ["The learned potential PET-MAD, first guess at the structure, which DFT may not use (4 atoms): 17 s on 4 vCPUs (AMD EPYC).", "r²SCAN single point, 8 runs: from 5 s (4 atoms, 147 k-points, spin-polarised) to 17 s (8 atoms, 300 k-points, spin-polarised, light settings) on 4 vCPUs, summing to 70 s.", "r²SCAN relaxation, 2 runs (4 atoms, 600 k-points, spin-polarised, 5 steps): 10 to 12 s each on 4 vCPUs (AMD EPYC).", "r²SCAN relaxation (4 atoms, 3,456 k-points, 4 steps): 10 s on 16 vCPUs (AMD EPYC).", "r²SCAN single point with band energies (4 atoms, 800 k-points, bands at 301 k-points): 15 s on 4 vCPUs (Intel Xeon).", "Together these used 11 vCPU-minutes."]}}